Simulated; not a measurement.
{"material": "amorphous B₄₂Si₃₀N₂₁H₇ at 2.657 g/cm³", "nominal_atomic_percent": {"B": 42.0, "H": 7.0, "N": 21.0, "Si": 30.0}, "how_its_cells_were_made": "Learned potentials (NEPs) cooled 6 melts of about 105 atoms (starting temperature 3200 to 3400 K) at 6.9 to 29 K/ps, at the stated density. Of several coolings of each, the amorphous one of lowest energy was annealed by the learned potential PET-MAD. The amorphous ones were 6 from NEP89. VASP, in r²SCAN+rVV10 without spin, then relaxed each glass's atoms at 0 K. Springs hindered gas molecules from forming while it was hot. The density is an input. So fast a quench leaves far more dangling bonds than a real film has, and the composition may really crystallise or unmix.", "cell": "Number 5 of 6. One cell's values scatter about the glass's.", "atoms_in_the_cell": {"B": 45, "H": 7, "N": 22, "Si": 32}, "structure": {"method": "A learned potential's quench, last relaxed in r²SCAN+rVV10 by our DFT code.", "cubic_cell_side_angstrom": 10.205, "positions_angstrom": {"B": [[3.09, 4.67, 5.67], [7.55, 8.2, 7.92], [4.51, 6.18, 2.82], [8.93, 0.51, 4.46], [1.31, 2.67, 6.64], [5.33, 4.82, 7.35], [2.14, 3.12, 8.39], [5.29, 6.04, 9.93], [6.19, 9.97, 1.2], [2.61, 6.38, 2.67], [2.46, 9.31, 9.49], [4.41, 3.44, 1.16], [0.33, 7.17, 7.28], [3.74, 7.07, 4.01], [6.28, 4.88, 0.88], [0.96, 4.86, 1.61], [4.37, 5.48, 8.62], [6.24, 9.44, 5.42], [1.97, 1.93, 5.25], [9.97, 8.22, 6.07], [10.14, 7.83, 8.87], [5.52, 2.36, 4.46], [8.91, 9.2, 8.62], [6.12, 5.75, 8.56], [7.68, 6.47, 8.05], [7.04, 4.62, 7.71], [0.15, 8.94, 7.54], [7.87, 10.05, 5.69], [9.38, 6.31, 8.35], [3.55, 6.33, 5.5], [4.53, 1.42, 3.3], [4.75, 5.02, 5.78], [8.03, 4.34, 4.26], [8.69, 9.12, 6.83], [8.46, 7.55, 9.31], [2.12, 4.09, 6.92], [2.4, 0.67, 0.61], [3.42, 4.13, 2.38], [3.36, 2.39, 2.14], [3.87, 10.15, 0.45], [4.97, 1.88, 1.66], [8.42, 1.47, 5.77], [5.14, 4.63, 2.26], [5.16, 6.23, 4.59], [5.44, 6.17, 1.45]], "H": [[0.7, 7.67, 9.77], [2.06, 1.91, 8.5], [0.25, 8.43, 5.0], [8.37, 5.22, 3.46], [7.16, 2.13, 0.59], [3.42, 9.75, 1.84], [2.78, 6.8, 9.16]], "N": [[1.24, 10.11, 2.97], [9.36, 2.54, 8.8], [3.19, 6.42, 8.3], [2.26, 5.07, 2.22], [7.21, 1.93, 9.77], [3.7, 8.56, 3.92], [8.17, 7.0, 0.43], [6.25, 8.7, 0.66], [2.18, 1.78, 1.45], [1.46, 9.81, 0.25], [1.75, 7.52, 2.49], [9.48, 8.67, 2.12], [0.5, 3.73, 0.82], [9.68, 5.11, 9.18], [5.13, 0.71, 0.67], [10.1, 5.8, 1.73], [9.66, 1.08, 0.96], [7.39, 7.83, 3.18], [7.0, 0.17, 2.28], [3.74, 8.86, 10.0], [7.62, 4.34, 0.59], [0.1, 2.5, 3.27]], "Si": [[8.93, 5.5, 0.54], [5.03, 0.69, 7.56], [3.5, 2.99, 4.26], [9.72, 5.61, 4.63], [8.18, 9.4, 3.1], [2.05, 9.44, 7.53], [5.45, 1.75, 9.42], [5.71, 8.73, 7.4], [0.31, 9.85, 1.48], [3.63, 7.71, 7.01], [6.04, 4.3, 4.05], [5.18, 8.02, 9.7], [3.18, 0.7, 6.2], [8.36, 4.38, 6.22], [6.57, 1.78, 2.82], [8.6, 2.51, 3.76], [8.85, 0.97, 9.62], [6.41, 1.39, 5.91], [2.51, 9.02, 2.85], [9.59, 2.52, 6.95], [8.44, 6.99, 6.23], [0.53, 2.29, 1.64], [4.54, 9.96, 4.5], [0.52, 3.71, 9.31], [3.96, 3.6, 9.33], [6.65, 7.56, 4.73], [0.05, 7.21, 2.7], [0.64, 0.99, 4.15], [7.89, 3.59, 9.22], [1.33, 3.96, 5.04], [6.94, 7.39, 1.56], [1.92, 5.97, 7.08]]}}, "density": {"method": "It's an input.", "g_per_cm3": 2.66}, "pressure": {"method": "The static pressure at that density, in r²SCAN+rVV10 by our DFT code.", "known_error": "It was within 1.5 GPa of VASP's in 19 films. It depends on the quench, and isn't a prediction of a deposited film's stress.", "gpa": 6.0}, "thermal_conductivity": {"method": "Calculated by the harmonic theory of Allen and Feldman, in r²SCAN+rVV10 without spin, by our plane-wave PAW DFT code. That relaxed the cell's atoms again at its volume, to 0.003 eV/Å, and found its force constants by perturbation theory, at 500 eV and the k-point (¼, ¼, ¼). They were interpolated to 4×4×4 wavevectors. The long-ranged forces of the Born charges are left out in this cell, where the filled and empty levels at that k-point, which may be a defect's, lie within 0.5 eV, and the levels there are smeared by 0.05 eV. A mode's diffusivity sums its couplings to the others by the heat flux, and we gave that sum's delta function a Gaussian's standard deviation of 1.8 meV, which is four spacings of the lower half of the modes. The modes have Bose–Einstein statistics, and the structure is frozen at every temperature. Anharmonicity, the long free paths of sound waves, any electrons' heat and a film's interfaces are left out.", "known_error": "It failed its check, and can read far too low. For 17 films of silicon nitride, silicon and carbon at room temperature, it gave a median 0.7 of the measured value, and 0.4 to 1.0 for eight in ten. It told them apart no better than one constant does. Hydrogenated silicon came out at a third of the measured value, and a bulk diamond-like carbon at under a tenth. Three carbon films read 0.8 to 1.5 at room temperature, and 0.4 to 0.9 at 100 K.", "cautions": ["Some of these results are doubtful; see the notes after them."], "at_300_k_w_per_m_k": 1.05, "along_x_y_and_z_at_300_k_w_per_m_k": [1.16, 1.1, 0.891], "by_temperature_w_per_m_k": {"100 K": 0.438, "150 K": 0.674, "200 K": 0.844, "250 K": 0.965, "300 K": 1.05, "400 K": 1.16, "500 K": 1.22, "600 K": 1.26}, "notes_on_the_results": {"cautions": ["In this cell, halving or doubling the Gaussian changes the value at 100 K by 14%."]}}, "run_times": ["r²SCAN+rVV10 relaxation, perturbation theory and Allen–Feldman sums in our DFT code (106 atoms): 499 s on 16 vCPUs (AMD EPYC)."]}